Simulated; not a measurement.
{"formula": "BaCu(SO4)2", "space_group": "P-1", "property": "band gap and magnetic moments under pressure", "method": {"name": "r²SCAN, from cells of slightly less and more volume with the shape and atoms relaxed, at 0 K", "program": "dft", "known_error": "In our tests of r²SCAN on nine mostly stiff crystals without moments, the gap's dE/d ln V was on average 1.0 eV from the measured one and its dE/dP 7 meV per GPa, though a soft crystal's error per GPa can be many times that, and those tests say nothing of a magnet's slopes."}, "notes": ["The remaining notes are on the crystal's structure and ground state.", "r²SCAN can choose the wrong magnetic order, or give one to a crystal that really has none."], "caution": "The crystal's structure or ground state is in some doubt; see the notes after the results.", "structure": {"cell": {"a": 4.765, "b": 4.898, "c": 7.852, "alpha": 87.91, "beta": 72.66, "gamma": 61.83}, "sites": [["Ba", "1a", 0, 0, 0], ["Cu", "1g", 0, 0.5, 0.5], ["S", "2i", 0.4954, 0.2619, 0.7283], ["O", "2i", 0.1763, 0.7396, 0.3343], ["O", "2i", 0.2421, 0.5195, 0.6612], ["O", "2i", 0.3725, 0.3291, 0.9281], ["O", "2i", 0.4658, 0.0424, 0.3197]], "relaxed_in": "r²SCAN", "starting_structure": "a calculated one from the Alexandria database"}, "values": {"gap_slope_with_pressure_meV_per_GPa": -50.9, "gap_slope_with_log_volume_eV": 2.61, "least_direct_gap_slope_with_log_volume_eV": 2.6, "log_moment_slope_with_log_volume": 0.04, "hydrostatic_bulk_modulus_GPa": 51.2}, "ground_state": {"method": "r²SCAN", "program": "dft", "energy_above_hull_meV_per_atom": 28, "band_gap_eV": 1.31, "magnetic_order": "antiferromagnetic"}, "notes_on_the_results": {"notes": ["With 2% less and more volume (steps of 0.02 in ln V), and the shape and atoms relaxed, in the same magnetic order, the pressure changes by +1.10 and −0.95 GPa, which is a bulk modulus of 51.2 GPa. Each 1% of volume changes a by 0.11%, b by 0.24% and c by 0.53%, and the angles too.", "The r²SCAN gap changes by −53 meV when squeezed and by +51 meV when stretched, so dE/d ln V is 2.61 eV and dE/dP is −50.9 meV per GPa.", "The gap stays direct, so the least direct gap has nearly the same slope.", "The integral of the spin density's size, which is 0.09 μB per atom, changes by −0.09% when squeezed and by +0.09% when stretched, so d ln m/d ln V is 0.04.", "The remaining notes are on the crystal's structure and ground state.", "The crystal's relaxation began in space group R-3 with 12 atoms in the primitive cell, and didn't keep that symmetry.", "Without a U, the gap in r²SCAN of a compound with moments on an open d shell can be several times too narrow."]}, "run_times": {"this_property": ["r²SCAN relaxation in a fixed cell, 11 runs (24 atoms, 128 k-points, spin-polarised): from 41 s (4 steps) to 91 s (6 steps) on 16 vCPUs (AMD EPYC), summing to 10 min.", "r²SCAN single point with band energies, 3 runs (24 atoms, 128 k-points, bands at 73 k-points, spin-polarised): 35 to 50 s each on 16 vCPUs (AMD EPYC), summing to 2.0 min.", "Together these used 3.3 vCPU-hours."]}}